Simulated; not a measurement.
{"formula": "MnAuZn", "space_group": "I4mm", "property": "magnetocrystalline anisotropy and orbital moments", "method": {"name": "r²SCAN with spin–orbit coupling, in the projected form, by second variation, summed by tetrahedra", "program": "dft", "known_error": "On 20 ferromagnetic metals in our tests, given their measured structures and orders, it had the measured easy direction for 16 and the anisotropy constant within a factor of two for 10, but another order can reverse its sign. r²SCAN has no unique form for spins that can tilt. On 60 random magnets with small cells, in the DFT code but with smearing, older PAW data and coarser k-meshes, the spin–orbit part in its multicollinear form, which we trust less, differed from the projected form's by a median of 21%, and had the other sign for 6. In the projected form, second variation came within 10% of self-consistent runs for 56 of the 58 of those that had both."}, "notes": ["These values belong to the calculated collinear order, which may well not be the real one, and another order would have others.", "With so heavy an element, second variation can be a third off a self-consistent result.", "The anisotropy is for 0 K, and includes the dipolar energy. We haven't tested the orbital moments against measurements.", "The remaining notes are on the crystal's structure and ground state.", "r²SCAN can give a metal moments that are too large, or that the real one lacks, and can choose the wrong order.", "r²SCAN's large moments on Mn made several metals' volumes over 5% too large in our tests."], "structure": {"cell": {"a": 3.347, "c": 8.415}, "sites": [["Mn", "2a", 0, 0, 0], ["Au", "2a", 0, 0, 0.3312], ["Zn", "2a", 0, 0, 0.6667]], "relaxed_in": "r²SCAN", "starting_structure": "a calculated one from the Alexandria database"}, "values": {"anisotropy_constant_MJ_per_m3": -4.34, "anisotropy_energy_meV_per_magnetic_atom": -1.3, "easy_plane_at_right_angles_to": "c", "direction_is_clear_of_the_k_point_error": true, "field_that_turns_it_out_of_the_plane_T": 10, "spin_magnetisation_T": 1.09, "orbital_moments_μB": {"spins along c": {"Mn": 0.003, "Au": 0.024, "Zn": -0.002}, "spins along b": {"Mn": 0.009, "Au": 0.037, "Zn": -0.003}}}, "ground_state": {"method": "r²SCAN", "program": "dft", "energy_above_hull_meV_per_atom": 35, "magnetic_order": "ferromagnetic"}, "notes_on_the_results": {"notes": ["Spin–orbit coupling is added to the collinear state by second variation. In r²SCAN the spin moments within atomic spheres are Mn 4.18, Au 0.11 μB.", "The spins lie in the plane at right angles to c. Along c they cost 1.28 meV per magnetic atom more, so K = −4.34 MJ/m³, to within about 0.27 from the k-points and how they are summed.", "In meV per magnetic atom, the energy along b less that along c is made of −1.23 from spin–orbit coupling in second variation with smearing, −0.01 from removing the smearing and −0.04 from the dipolar fields between the atoms (without a sample's shape). Half the change in each element's spin–orbit energy is Mn −0.02, Au −1.14, Zn +0.05. That splits what two elements cause together equally between them, and would add up to the first part if second order were exact.", "Orbital moments are means over a site's atoms, projected on orthogonalised (Löwdin) atomic orbitals, in second variation, and positive where parallel to the atom's spin.", "It counts as an easy plane, so no magnetic hardness is given.", "The dipolar part is summed over the spin density of the run without spin–orbit coupling. It leaves out each atom's field on itself, taking an atom to be all the points that lie nearest to it.", "In its projected form, r²SCAN sees the spin density only along the direction that is being tested, so a tilt of the spins away from that direction has no exchange field.", "The finest k-mesh has 23,328 points. The directions' energies are summed on it by tetrahedra, which have no smearing but converge more slowly with the k-mesh. The density, the spin and orbital moments and the elements' shares have a Gaussian smearing of 0.1 eV. The PAW data and the cutoff, of 528 eV, are the defaults of the DFT code.", "The remaining notes are on the crystal's structure and ground state.", "The crystal's relaxation began in space group Imm2 with 3 atoms in the primitive cell, and ended within 0.03 Å of the higher symmetry of space group I4mm."]}, "run_times": {"this_property": ["r²SCAN single point (3 atoms, 864 k-points, spin-polarised): 23 s on 4 vCPUs (Intel Xeon).", "NumPy and SciPy, dipolar sum over the spin density: 2 s on 4 vCPUs (Intel Xeon).", "r²SCAN single point with force-theorem magnetic anisotropy, continued from the converged state, 2 runs (3 atoms, 864 k-points, spin-polarised): 2.0 min (6,912-point k-mesh for the non-self-consistent bands) and 4.6 min (23,328-point k-mesh for the non-self-consistent bands) on 4 vCPUs (Intel Xeon).", "Together these used 28 vCPU-minutes."]}}